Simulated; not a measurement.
{"formula": "Rb3KNa2Br6", "space_group": "C2/m", "property": "orbital make-up of the electronic states", "method": {"name": "r²SCAN+rVV10, with Löwdin's projections of the states", "program": "our DFT code", "known_error": "In our tests on 61 crystals, our DFT code and VASP agreed within 0.05 eV on a centre and 1 point on a share nine times in ten, but another choice of orbitals often changes a share by 10 to 60% of itself, and typically moves a centre by 0.1 eV, or by 0.3 for an early metal's d and 0.7 for a metal's p."}, "notes": ["Our DFT code projects the states on free atoms' orbitals, made orthogonal by Löwdin's method, and our own script averages over energy, so counts and shares are approximate.", "A shell's centre is the mean energy of the middle 80% of its filled states, over all its element's atoms, and its marks are the means around their 10% and 90% points. Its count includes its share of the bonds, so a formally empty shell has one too.", "Energies are from the valence-band top, and states are counted down to −17 eV. A shell may have gaps between its marks, so its centre is a mean and needn't be a level. Weight in a distant band can pull a mark far out, and the centre too.", "The shares of the highest filled and the lowest empty state are means over any states that are degenerate with them. Those within 0.3 eV can differ, since a flatter band nearby can outweigh that state.", "These states are calculated without spin–orbit coupling, which would split Br 4p and Rb 4p.", "The remaining notes are on the crystal's structure and ground state.", "The gap of a halide in r²SCAN+rVV10 is typically 25 to 35% too narrow, by our tests."], "caution": "Some of these results are doubtful; see the notes after them.", "structure": {"cell": {"a": 20.044, "b": 4.558, "c": 9.247, "beta": 104.35}, "sites": [["Rb", "2a", 0, 0, 0], ["Rb", "4i", 0.3362, 0, 0.6681], ["K", "2c", 0, 0, 0.5], ["Na", "4i", 0.3297, 0, 0.1608], ["Br", "4i", 0.1658, 0, 0.6098], ["Br", "4i", 0.1747, 0, 0.0638], ["Br", "4i", 0.4876, 0, 0.2517]], "relaxed_in": "r²SCAN+rVV10", "starting_structure": "a calculated one from the Alexandria database"}, "values": {"filled_shells": {"Rb 4p": {"electrons_per_atom": 6.0, "centre_eV": -8.89, "lower_mark_eV": -9.0, "upper_mark_eV": -8.8}, "K 3p": {"electrons_per_atom": 6.0, "centre_eV": -11.35, "lower_mark_eV": -11.5, "upper_mark_eV": -11.3}, "Br 4p": {"electrons_per_atom": 5.8, "centre_eV": -0.57, "lower_mark_eV": -1.2, "upper_mark_eV": -0.2}}, "shares_within_0.3_eV_of_the_valence_band_top_percent": {"Br 4p": 98, "the rest": 2}, "shares_within_0.3_eV_of_the_conduction_band_bottom_percent": {"Br 4p": 2, "the rest": 98}, "shares_of_the_highest_filled_state_percent": {"Br 4p": 99, "the rest": 1}, "shares_of_the_lowest_empty_state_percent": {"the rest": 100}}, "ground_state": {"method": "r²SCAN+rVV10", "program": "our DFT code", "energy_above_hull_meV_per_atom": 28, "magnetic_order": "none"}, "notes_on_the_results": {"notes": ["The highest energy at which Rb 4p holds most of the states is −8.69 eV, and the next band begins 7.20 eV above that. The highest energy at which K 3p holds most of the states is −11.24 eV, and the next band begins 2.20 eV above that.", "The rest of the states lies in shells that aren't named, such as most elements' outer s, or in no orbital, as between the atoms. At the conduction-band bottom it is so large that the named shells are a poor description. Most metals' empty p shells aren't projected on, so their neighbours' counts and shares take in part of that weight."]}, "run_times": {"this_property": ["Our DFT code, r²SCAN+rVV10 single point with density of states (12 atoms, 108 k-points, 1,183-point k-mesh for the density of states): 78 s on 16 vCPUs (Intel Xeon)."]}}